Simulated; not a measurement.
{"formula": "Ni2FeSe4", "space_group": "C2/m", "property": "relaxed structure and formation energy", "method": {"name": "r²SCAN", "program": "dft", "known_error": "On magnetic metals in our tests, it missed measured formation enthalpies by 0.08 eV per atom and volumes by 2% on average. Its competing phases and elements may have used any of our builds. Put on one zero, their energies agreed within 0.13 meV per atom in nine of ten, but about one magnetic run in fifty ended in another state."}, "notes": ["A learned potential took the relaxation's first steps, and DFT finished it. No distortion of lower symmetry was looked for, except any that an order of spins or orbitals brings, so the crystal may be unstable against one.", "The hull is built from a list of measured and predicted phases of these elements, in the same method. Most of those were relaxed by a learned potential and then loosely by DFT, which in a few left the potential's cell as it was.", "In our tests the cohesive energies of 22 transition metals missed by 0.4 eV per atom on average, and a compound carries its elements' errors in proportion.", "The states at the Fermi level are averaged over about 0.1 eV.", "A label such as Se1 counts that element's sites, in the structure's order.", "The formation energy is relative to ferromagnetic fcc Ni, ferromagnetic bcc Fe and trigonal Se.", "A real form can lie above another if it is made at high pressure or temperature. DFT can also misrank two forms, as r²SCAN puts rutile above anatase, and hcp Co above bcc.", "A non-collinear magnetic order, of which none was calculated, may be lower.", "Without a U, r²SCAN can turn an insulating sulfide or selenide with moments into a metal, as r²SCAN did GaV₄S₈ in our tests, though most such metals had no gap in HSE06 either.", "r²SCAN can give a metal moments that are too large, or that the real one lacks, and can choose the wrong order."], "structure": {"cell": {"a": 12.672, "b": 3.609, "c": 6.26, "beta": 119.18}, "sites": [["Ni", "4i", 0.2585, 0, 0.2729], ["Fe", "2a", 0, 0, 0], ["Se", "4i", 0.1265, 0, 0.4556], ["Se", "4i", 0.3646, 0, 0.0295]], "relaxed_in": "r²SCAN", "before_relaxation": {"source": "a calculated one from the Materials Project", "space_group": "C2/m", "cell": {"a": 12.12, "b": 3.582, "c": 6.206, "beta": 119.56}, "sites": [["Ni", "4i", 0.2605, 0, 0.2884], ["Fe", "2a", 0, 0, 0], ["Se", "4i", 0.1148, 0, 0.4499], ["Se", "4i", 0.3645, 0, 0.0235]]}}, "values": {"formation_energy_eV_per_atom": -0.337, "energy_above_hull_meV_per_atom": 48, "cohesive_energy_eV_per_atom": 3.78, "band_gap_eV": 0.0, "states_at_fermi_level_per_eV_per_atom": 0.44, "unenhanced_sommerfeld_coefficient_mJ_per_K2_per_mol_of_atoms": 1.04, "density_g_per_cm3": 6.5, "volume_Å3_per_atom": 17.85, "magnetic_order": "ferrimagnetic", "kind_of_order_is_decided_in_this_method": true, "net_moment_μB_per_formula_unit": 1.77, "dimensions_of_bonding": 3, "is_polar": false, "nearest_neighbours_Å": {"Ni–Se": 2.42, "Fe–Se": 2.5}, "neighbours": {"Ni": "6 Se at 2.42 to 2.53 Å and 1 Fe at 2.86 Å [NiSe₆ octahedron, angles 82 to 96°]", "Fe": "6 Se (2 at 2.50 and 4 at 2.56 Å) and 2 Ni at 2.86 Å [FeSe₆ octahedron]", "Se1": "3 Ni (2 at 2.42 and 1 at 2.44 Å) and 1 Fe at 2.50 Å", "Se2": "3 Ni (1 at 2.47 and 2 at 2.53 Å) and 2 Fe at 2.56 Å"}, "shortest_distances_of_other_pairs_Å": {"Ni–Ni": 3.46, "Fe–Fe": 3.61}, "lowest_mixture_of_other_formulas": [{"formula": "Ni3Se4", "space_group": "Fd-3m", "share_of_atoms": 0.625, "formation_energy_eV_per_atom": -0.368, "structure_is_from": "the Materials Project"}, {"formula": "Fe4Se5", "space_group": "P4/n", "share_of_atoms": 0.321, "formation_energy_eV_per_atom": -0.429, "structure_is_from": "our own calculations"}, {"formula": "NiSe2", "space_group": "Pa-3", "share_of_atoms": 0.054, "formation_energy_eV_per_atom": -0.325, "structure_is_from": "the Materials Project"}], "energy_above_that_mixture_meV_per_atom": 48}, "measured": ["Measured: band gap 0 eV (metallic, no gap)."], "notes_on_the_results": {"notes": ["Through its 6 Se, Ni shares a face with 1 Fe, edges with 6 Ni, and corners with 6 Fe. Through its 6 Se, Fe shares faces with 2 Ni, edges with 2 Fe, and corners with 12 Ni.", "Another structure of this formula, one built by analogy in space group Fd-3m, lies 44 meV per atom below the crystal. That structure has a formation energy of −0.380 eV per atom and 18.8 Å³ per atom, and is listed with 14 atoms in its primitive cell. On its own mesh of k-points, that structure's gap is zero in r²SCAN (a full calculation may find another magnetic order, and a gap that differs by about 1 eV).", "The relaxed crystal is itself among the listed phases, one from the Materials Project, and the Materials Project or the COD lists a sample in its space group."]}, "run_times": {"relaxation_and_ground_state": ["r²SCAN single point (7 atoms, 96 k-points, spin-polarised): 2.9 min on 4 vCPUs (AMD EPYC).", "r²SCAN single point, 2 runs (14 atoms, 216 k-points, spin-polarised, light settings): 4.4 to 5.6 min each on 16 vCPUs (AMD EPYC).", "r²SCAN relaxation, 3 runs (spin-polarised): from 12 s (7 atoms, 288 k-points, 4 steps) to 33 s (14 atoms, 160 k-points, 5 steps) on 16 vCPUs (AMD EPYC), summing to 71 s.", "r²SCAN single point (7 atoms, 384 k-points, light settings): 15 s on 4 vCPUs (AMD EPYC).", "r²SCAN single point, 16 runs (spin-polarised): from 8 s (7 atoms, 384 k-points, light settings) to 34 s (14 atoms, 384 k-points) on 16 vCPUs (AMD EPYC), summing to 4.0 min.", "r²SCAN single point with band energies (7 atoms, 768 k-points, bands at 483 k-points, spin-polarised): 26 s on 16 vCPUs (AMD EPYC).", "Together these used 4.4 vCPU-hours."]}}